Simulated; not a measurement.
{"formula": "Mg2Zn3SeS4", "space_group": "I-4m2", "property": "spin–orbit splittings at the band edges", "method": {"name": "r²SCAN with spin–orbit coupling", "program": "dft", "known_error": "In our tests on 11 semiconductors with no atom heavier than tellurium, r²SCAN's split-off energies were typically 5% under the measured ones (in Carrier and Wei, arXiv:cond-mat/0403409), while its gaps are usually too narrow, and its spin splittings have had only one test against measurement (Sakano et al., arXiv:1205.3005)."}, "notes": ["The bands, and so the gap, were made self-consistent with spin–orbit coupling, with no atom moved.", "The remaining notes are on the crystal's structure and ground state.", "The gap in r²SCAN is typically 20 to 30% too narrow, by our tests."], "structure": {"cell": {"a": 3.917, "c": 27.898}, "sites": [["Mg", "4e", 0, 0, 0.1925], ["Zn", "2a", 0, 0, 0], ["Zn", "4e", 0, 0, 0.4066], ["Se", "2c", 0, 0.5, 0.25], ["S", "4f", 0, 0.5, 0.0467], ["S", "4f", 0, 0.5, 0.6403]], "relaxed_in": "r²SCAN", "starting_structure": "a calculated one, made by putting other elements into a structure from the Materials Project or the Crystallography Open Database and relaxing it with the learned potential PET-OMat"}, "values": {"r²SCAN_gap_without_the_coupling_eV": 2.96, "r²SCAN_gap_with_the_coupling_eV": 2.93, "valence_top_at": "Γ", "conduction_bottom_at": "Γ", "valence_split_off_energy_eV": 0.11, "valence_spin_splitting_meV": 0, "valence_spin_splitting_coefficient_α_eV_Å": "under 0.05", "conduction_spin_splitting_meV": 0, "conduction_spin_splitting_coefficient_α_eV_Å": "under 0.05"}, "ground_state": {"method": "r²SCAN", "program": "dft", "energy_above_hull_meV_per_atom": 41, "magnetic_order": "none"}, "notes_on_the_results": {"notes": ["Without the coupling, the valence edge at Γ has three levels within 16 meV. With it, the second pair of levels there lies 3.5 meV lower than the first, and the third 115 meV lower. That fits one threefold level which the crystal field has split, with a split-off energy of 113 meV, though the levels' orbitals weren't examined.", "Without the coupling, the conduction edge isn't a threefold level that lies clear of the other bands, so it gets no split-off energy.", "Spins at the valence edge: the band's two branches lie within 1 meV of each other. Near Γ they have no splitting that is linear in k, or one with a coefficient under 0.05 eV Å.", "Spins at the conduction edge: the band's two branches lie within 1 meV of each other. Near Γ they have no splitting that is linear in k, or one with a coefficient under 0.05 eV Å."]}, "run_times": {"this_property": ["r²SCAN+SOC single point with band energies (10 atoms, 49 k-points, with a search for the band edges over many further k-points): 19 s on 16 vCPUs (AMD EPYC)."]}}